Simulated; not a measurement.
{"series": "Ni(CH3CH(CH3)NCHCHNC(CH3)CH3)* → Ni* + CH3CH(CH3)NCHCHNC(CH3)CH3*, on the clean faces of conductors", "what_changes": "the face", "about": "These values are gathered from the members' own records, and the series may have further members that aren't given here. A pair of members is compared in the methods that have both. The methods disagree on it if two put it in opposite orders, each by more than any stated margin, and it's otherwise too close to tell if one is within that margin. Signs are counted likewise. A percentage is null where the mean size is within the margin. Agreement between methods doesn't show that they're right.", "quantities": [{"quantity": "the reaction's energy, in eV"}, {"quantity": "the barrier, as the rise from the reactants to the highest of them, the top and the products, in eV", "methods_and_checks": ["Plane-wave PAW DFT. rev-vdW-DF2 made the structures and vibrations, from starts that learned potentials proposed, and r²SCAN+rVV10, optB88-vdW and RPBE are single points on those structures. optB88-vdW is close kin to rev-vdW-DF2, so their agreement shows little, and RPBE has no dispersion, so it binds large fragments too weakly. A star marks what is adsorbed. Each fragment is alone in its cell on a clean face, where a film that grows is crowded and rough. Energies are electronic, with no zero-point energy unless they say so. Against 15 barriers of small molecules on Ru, Rh, Ir and NiAl, derived from measurements (three are those of functionals that match molecular beams, one of them RPBE), the mean absolute error was 0.41 eV (46% of the mean size) in rev-vdW-DF2, 0.50 (55%) in r²SCAN+rVV10, 0.35 (39%) in optB88-vdW and 0.16 (18%) in RPBE. On average rev-vdW-DF2 put the 7 from the gas 0.56 eV (77%) too low, the 5 splittings on the surface 0.29 eV (31%) too low and the 3 recombinations 0.28 eV (22%) too high. In rev-vdW-DF2, 29 differences between them of over 0.2 eV (0.87 on average) were 58% off, and 86% had the right sign. So rev-vdW-DF2 missed our pass mark (0.2 eV and 25%, with differences under 50% off and 85% right in sign). RPBE met it. Trends between faces are barely tested. No measured case had a halogen, a precursor or a large ligand, or was on Mo or a silicide. In all 26 whole reactions that were checked against tabulated enthalpies (of metal halides, carbonyls and RuO₄), all four methods put the way from the gaseous precursor to the film too far uphill, by a mean 1.6 to 1.9 eV a molecule (47% to 57% of the mean size). Their spread doesn't show this error, and how it's shared among the steps is unknown."], "members": [{"member": "Ni(111)", "rev-vdW-DF2": 0.75, "r²SCAN+rVV10": 0.92, "optB88-vdW": 0.77}, {"member": "NiAl(110)", "note": "The saddle's mode hardly changes the reacting Ni–C distance, so it's mainly another motion, such as a turn, a slide or an approach to the slab. ", "rev-vdW-DF2": 0.6, "r²SCAN+rVV10": 0.54, "optB88-vdW": 0.7}, {"member": "NiSi(010)", "note": "On the lowest proposed path DFT couldn't converge this step's saddle, so the barrier is only an estimate, which may be too high or too low. ", "rev-vdW-DF2": 1.09, "r²SCAN+rVV10": 1.28, "optB88-vdW": 1.0}, {"member": "NiSi(111)", "note": "CH3CH(CH3)NCHCHNC(CH3)CH3* moves an atom of the slab by 0.86 Å, so it doesn't simply lie on the face as that was cut. On a rigid slab the saddle has no imaginary mode, so its lowest one is left out of the rates. ", "rev-vdW-DF2": 0.72, "r²SCAN+rVV10": 0.96, "optB88-vdW": 0.61}, {"member": "Ni₂Al₃(10-11)", "rev-vdW-DF2": 0.51, "r²SCAN+rVV10": 0.64, "optB88-vdW": 0.47}]}]}